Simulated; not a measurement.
{"material": "amorphous Si₅₄Al₄₆ oxynitride with 26% N", "family": "silicate glasses and oxynitrides", "design": {"base": "Al", "second": "Si", "second_percent": 54, "third": null, "third_percent": 0, "fourth": null, "fourth_percent": 0, "nitrogen": 26}, "nominal_atomic_percent": {"Al": 17.92, "N": 15.87, "O": 45.17, "Si": 21.04}, "method": "One cell of this glass, which learned potentials quenched from the melt and DFT then relaxed. One cell's values scatter about the glass's. Springs kept the hot anions from pairing. So fast a quench leaves more disorder than a real glass has, and the composition may really crystallise or unmix. VASP then calculated the cells in r²SCAN+rVV10 at one k-point, without spin. A cell counts as relaxed if no force is over 0.15 eV/Å. A learned potential proposes how the ions follow a strain or a field, and directions in which it slides are pinned. That can leave one cell's modulus a fifth too high. The moduli are Voigt's averages, an upper bound. Neighbours are counted within 1.32 times the cation's usual distance to its three nearest anions, and their means are over the cations. The mean bond length averages each kind of bond's median. The formation energy is from the elements' crystals and molecules, whose runs had their own cutoff and k-meshes, with no correction. The electrons' responses are plain r²SCAN's. The spectrum is of independent electrons on a finer mesh, with the empty bands raised by HSE06's shift. Tauc's line is fitted where α is 30,000 to 200,000 per cm, and no gap is given where it ends well below the cells' lowest transitions. The index is at 633 nm, from ε∞ in a finite field, with that spectrum's dispersion.", "check_against_measurements": {"summary": "Against measurements on dense films and bulk glasses of oxides and oxynitrides, this method's mean error, and its root-mean-square error in a change, were: density 1% low and 5% (45 cases); Young's modulus 18% low and 21% (29 cases); index 1% high and 3% (34 cases); dielectric constant κ 3% low and 37% (76 cases); Tauc gap 13% low and 23% (31 cases, and 1 with no value). Over amorphous materials of all sorts, they were 1% high and 2% for 50 bond lengths, and 1% high and 13% for 53 coordination numbers. No formation energy or thermal conductivity was compared.", "properties": {"density": {"bar": "met", "least_change_taken_as_resolved": "12%"}, "Young's modulus": {"bar": "missed, with an error in a change of 21% (23% among films), against a bar of 11% and 64% for predicting no change", "least_change_taken_as_resolved": "26%"}, "refractive index": {"bar": "missed, with an error in a change of 4.1% among films, against a bar of 3.5% and 19% for predicting no change", "least_change_taken_as_resolved": "7%"}, "dielectric constant κ": {"bar": "missed, with an error in a change of 37% (45% among films), against a bar of 15% and 90% for predicting no change", "least_change_taken_as_resolved": "57%"}, "Tauc gap": {"bar": "missed, with an error in a change of 23%, against a bar of 9% and 39% for predicting no change", "least_change_taken_as_resolved": "26%"}, "mean bond length": {"bar": "missed, with an error in a change of 2.7% among films, against a bar of 2% and 22% for predicting no change", "least_change_taken_as_resolved": "4%"}, "mean coordination number": {"bar": "missed, with an error in a change of 13% (15% among films), against a bar of 10% and 69% for predicting no change", "least_change_taken_as_resolved": "17%"}}}, "atoms_in_the_cell": {"Al": 18, "N": 16, "O": 45, "Si": 21}, "density_g_per_cm3": 2.737, "youngs_modulus_gpa": 137.207, "mean_coordination": 4.128, "mean_bond_length_angstrom": 1.74, "formation_energy_ev_per_atom": -2.498, "static_dielectric_constant": 6.599, "refractive_index": 1.683, "tauc_gap_ev": 5.486, "bulk_modulus_gpa": 94.121, "shear_modulus_gpa": 54.576, "electronic_dielectric_constant": 2.782, "hse06_gap_between_levels_at_gamma_ev": 4.56, "failures": [], "structure_from_the_learned_potential": {"cubic_cell_side_angstrom": 10.711, "positions_angstrom": {"Al": [[7.256, 7.946, 1.006], [4.176, 8.785, 10.695], [4.535, 1.283, 9.666], [0.546, 3.641, 1.087], [9.882, 6.875, 10.209], [2.253, 6.063, 10.277], [7.155, 10.63, 6.709], [0.008, 0.401, 4.506], [4.67, 2.836, 1.937], [9.977, 2.074, 9.051], [7.109, 2.881, 7.808], [2.658, 2.998, 10.234], [3.255, 3.425, 5.17], [5.989, 10.635, 1.545], [8.805, 10.495, 2.683], [7.401, 6.643, 4.047], [7.409, 6.054, 9.099], [5.686, 5.281, 6.504]], "N": [[2.294, 8.477, 3.002], [7.239, 6.568, 2.213], [1.402, 9.3, 7.956], [5.383, 4.468, 2.182], [3.047, 2.183, 8.67], [0.695, 0.877, 6.17], [7.743, 3.775, 1.132], [4.535, 9.57, 1.665], [8.65, 9.551, 7.13], [3.297, 10.164, 6.705], [0.626, 1.718, 3.338], [6.2, 5.543, 4.771], [1.492, 3.463, 5.38], [7.609, 1.737, 6.499], [0.061, 4.308, 2.746], [9.821, 2.929, 5.271]], "O": [[10.171, 0.413, 8.966], [4.458, 6.851, 2.981], [8.22, 2.694, 9.206], [0.917, 9.41, 5.086], [0.059, 7.097, 3.627], [5.976, 8.609, 10.409], [3.705, 4.721, 4.214], [8.578, 1.249, 1.765], [6.784, 4.618, 7.769], [2.026, 5.919, 2.341], [8.961, 5.186, 9.659], [3.156, 7.35, 0.601], [2.09, 6.935, 7.224], [0.133, 2.993, 7.91], [3.633, 10.33, 9.655], [8.287, 7.656, 5.12], [10.118, 8.404, 9.149], [10.366, 9.688, 3.044], [10.28, 7.35, 6.875], [6.05, 1.64, 2.148], [5.875, 10.457, 5.499], [2.222, 0.08, 1.958], [4.809, 6.663, 7.039], [8.88, 0.516, 4.377], [1.603, 2.231, 0.862], [4.194, 2.457, 0.285], [5.522, 2.16, 8.301], [4.271, 4.013, 6.697], [7.446, 9.567, 1.938], [6.094, 10.181, 8.106], [3.71, 8.143, 8.862], [3.679, 10.603, 4.111], [3.281, 2.382, 2.923], [0.843, 6.669, 9.384], [3.44, 5.603, 9.108], [5.972, 0.447, 10.504], [10.532, 6.391, 1.066], [7.649, 2.773, 3.785], [6.345, 5.576, 10.465], [1.788, 4.459, 0.071], [8.213, 7.353, 10.414], [4.052, 1.81, 5.923], [8.155, 9.955, 9.833], [7.747, 7.026, 7.688], [10.087, 3.048, 10.628]], "Si": [[0.427, 2.56, 6.393], [0.739, 7.669, 7.981], [1.955, 1.598, 2.346], [8.628, 3.781, 10.407], [9.339, 9.779, 8.697], [3.053, 7.142, 2.289], [4.135, 2.59, 7.492], [6.593, 9.923, 9.576], [3.287, 9.856, 2.727], [0.728, 8.573, 3.662], [3.067, 9.561, 8.281], [0.396, 5.953, 2.503], [8.403, 2.048, 5.057], [6.659, 5.181, 1.308], [3.519, 6.697, 7.935], [4.345, 0.152, 5.559], [8.707, 7.869, 6.692], [1.531, 10.191, 6.499], [7.581, 2.427, 2.207], [4.994, 5.384, 3.582], [0.335, 3.26, 4.087]]}}, "structure_relaxed_by_dft": {"cubic_cell_side_angstrom": 10.701, "positions_angstrom": {"Al": [[7.254, 7.938, 1.006], [4.172, 8.776, 10.692], [4.535, 1.287, 9.657], [0.547, 3.648, 1.082], [9.868, 6.86, 10.198], [2.261, 6.061, 10.268], [7.147, 10.612, 6.697], [0.006, 0.4, 4.51], [4.657, 2.834, 1.944], [9.967, 2.067, 9.052], [7.102, 2.877, 7.799], [2.656, 2.999, 10.222], [3.258, 3.403, 5.133], [5.993, 10.627, 1.544], [8.803, 10.478, 2.68], [7.391, 6.646, 4.038], [7.403, 6.05, 9.086], [5.688, 5.284, 6.493]], "N": [[2.292, 8.473, 3.005], [7.237, 6.557, 2.206], [1.406, 9.279, 7.95], [5.374, 4.464, 2.179], [3.052, 2.183, 8.664], [0.684, 0.876, 6.177], [7.737, 3.766, 1.135], [4.541, 9.556, 1.672], [8.648, 9.543, 7.12], [3.293, 10.168, 6.707], [0.618, 1.705, 3.333], [6.197, 5.539, 4.761], [1.496, 3.45, 5.376], [7.604, 1.725, 6.498], [0.064, 4.302, 2.746], [9.814, 2.919, 5.266]], "O": [[10.175, 0.405, 8.97], [4.457, 6.849, 2.976], [8.209, 2.685, 9.198], [0.908, 9.404, 5.089], [0.065, 7.087, 3.643], [5.971, 8.6, 10.402], [3.689, 4.725, 4.204], [8.569, 1.241, 1.765], [6.781, 4.613, 7.759], [2.019, 5.917, 2.331], [8.957, 5.178, 9.648], [3.152, 7.347, 0.601], [2.087, 6.92, 7.218], [0.122, 2.997, 7.909], [3.641, 10.326, 9.651], [8.275, 7.667, 5.105], [10.105, 8.389, 9.14], [10.358, 9.673, 3.036], [10.271, 7.339, 6.861], [6.038, 1.639, 2.148], [5.869, 10.448, 5.481], [2.234, 0.082, 1.937], [4.812, 6.669, 7.023], [8.867, 0.509, 4.373], [1.61, 2.24, 0.866], [4.187, 2.456, 0.29], [5.521, 2.157, 8.292], [4.28, 4.015, 6.675], [7.444, 9.556, 1.933], [6.081, 10.174, 8.091], [3.709, 8.135, 8.856], [3.647, 10.604, 4.117], [3.272, 2.384, 2.947], [0.845, 6.659, 9.381], [3.451, 5.597, 9.102], [5.969, 0.45, 10.494], [10.505, 6.385, 1.073], [7.637, 2.767, 3.785], [6.339, 5.554, 10.444], [1.789, 4.461, 0.065], [8.198, 7.347, 10.394], [4.056, 1.815, 5.91], [8.146, 9.956, 9.816], [7.735, 7.018, 7.673], [10.079, 3.042, 10.62]], "Si": [[0.428, 2.564, 6.394], [0.735, 7.654, 7.974], [1.95, 1.592, 2.347], [8.616, 3.774, 10.398], [9.331, 9.769, 8.686], [3.049, 7.139, 2.29], [4.131, 2.604, 7.486], [6.582, 9.911, 9.564], [3.291, 9.85, 2.726], [0.729, 8.566, 3.664], [3.065, 9.557, 8.279], [0.389, 5.948, 2.51], [8.392, 2.043, 5.058], [6.649, 5.177, 1.307], [3.524, 6.69, 7.925], [4.335, 0.156, 5.556], [8.699, 7.864, 6.68], [1.524, 10.184, 6.502], [7.569, 2.422, 2.205], [4.987, 5.381, 3.578], [0.338, 3.251, 4.084]]}}, "run_times": ["melt and quench on the learned potential PET-MAD-S 1.6 (with VASP's single points, to correct its pressure), 6 runs (100 to 103 atoms): 3,263 to 7,128 s each on 4 vCPUs (AMD EPYC, Intel Xeon).", "r²SCAN+rVV10 relaxation in VASP, 6 runs (100 to 103 atoms): 221 to 487 s each on 16 vCPUs (AMD EPYC, Intel Xeon).", "r²SCAN response to a field in VASP, 4 runs (100 to 103 atoms): 627 to 1,031 s each on 16 vCPUs (AMD EPYC, Intel Xeon).", "r²SCAN+rVV10 force constants in VASP, 4 runs (100 to 103 atoms): 520 to 682 s each on 16 vCPUs (AMD EPYC, Intel Xeon).", "r²SCAN+rVV10 elastic constants in VASP, 6 runs (100 to 103 atoms): 631 to 1,048 s each on 16 vCPUs (AMD EPYC, Intel Xeon).", "HSE06 levels in VASP, 4 runs (100 to 103 atoms): 88 to 183 s each on 16 vCPUs (AMD EPYC, Intel Xeon).", "r²SCAN optical spectrum in VASP, 4 runs (100 to 103 atoms): 240 to 565 s each on 16 vCPUs (AMD EPYC, Intel Xeon)."]}